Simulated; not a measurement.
{"formula": "N2H3I3", "space_group": "P2_1/m", "property": "relaxed structure and formation energy", "method": {"name": "r²SCAN+rVV10", "program": "dft", "known_error": "On molecular and organic crystals with hydrogen in our tests, none with a Hubbard U, it put 14 formation energies 0.1 eV per atom below their measured enthalpies, and made volumes 5% too small, on average. Its competing phases and elements may have used any of our builds. Put on one zero, their energies agreed within 0.13 meV per atom in nine of ten, but about one magnetic run in fifty ended in another state."}, "notes": ["A learned potential took the relaxation's first steps, and DFT finished it. No distortion of lower symmetry was looked for, except any that an order of spins or orbitals brings, so the crystal may be unstable against one.", "The values with spin–orbit coupling rest on a further run, with no atom moved. All the others leave it out.", "The hull is built from a list of measured and predicted phases of these elements, in the same method. Most of those were relaxed by a learned potential and then loosely by DFT, which in a few left the potential's cell as it was.", "The formation energy leaves out zero-point energy, which matters with so much hydrogen, and in our tests those of compounds rich in N–H bonds lay 0.06 to 0.19 eV per atom below their measured enthalpies.", "A label such as N1 counts that element's sites, in the structure's order.", "Our list of phases has no other structure of this formula, so none was compared."], "caution": "Some of these results are doubtful; see the notes after them.", "structure": {"cell": {"a": 6.213, "b": 7.51, "c": 7.032, "beta": 98}, "sites": [["N", "2e", 0.0469, 0.25, 0.8193], ["N", "2e", 0.5448, 0.25, 0.2633], ["H", "2e", 0.3907, 0.25, 0.2967], ["H", "4f", 0.4343, 0.6398, 0.8161], ["I", "2a", 0, 0, 0], ["I", "2e", 0.3657, 0.25, 0.7363], ["I", "2e", 0.8166, 0.25, 0.5532]], "relaxed_in": "r²SCAN+rVV10", "before_relaxation": {"source": "a measured one from the Crystallography Open Database", "space_group": "P2_1/m", "cell": {"a": 6.324, "b": 7.506, "c": 7.132, "beta": 98.6}, "sites": [["N", "2e", 0.04, 0.25, 0.822], ["N", "2e", 0.536, 0.25, 0.273], ["H", "2e", 0.38, 0.25, 0.32], ["H", "4f", 0.45, 0.63, 0.81], ["I", "2a", 0, 0, 0], ["I", "2e", 0.3568, 0.25, 0.7439], ["I", "2e", 0.8173, 0.25, 0.5629]]}}, "values": {"formation_energy_eV_per_atom": 0.1, "energy_above_hull_meV_per_atom": 397, "cohesive_energy_eV_per_atom": 2.52, "band_gap_eV": 0.82, "gap_is_direct": false, "least_direct_gap_eV": 1.12, "density_g_per_cm3": 4.21, "volume_Å3_per_atom": 20.31, "magnetic_order": "none", "formation_energy_with_spin_orbit_eV_per_atom": 0.1, "band_gap_with_spin_orbit_eV": 0.84, "least_direct_gap_with_spin_orbit_eV": 1.15, "dimensions_of_bonding": 1, "is_polar": false, "nearest_neighbours_Å": {"N–H": 1.02, "N–I": 2.14}, "neighbours": {"N1": "4 I (1 at 2.14, 1 at 2.19 and 2 at 2.31 Å)", "N2": "3 H at 1.02 Å and 1 I at 2.46 Å", "H1 and H2": "1 N at 1.02 Å, facing 1 I at 3.00 to 3.12 Å (N–H···I 114 to 136°)", "I1": "2 N at 2.31 Å (180° apart)", "I2": "1 N at 2.14 Å", "I3": "2 N at 2.19 and 2.46 Å (177° apart)"}, "lowest_mixture_of_other_formulas": [{"formula": "NH4I3", "space_group": "Pnma", "share_of_atoms": 0.75, "formation_energy_eV_per_atom": -0.387, "structure_is_from": "the Materials Project"}, {"formula": "N2", "space_group": "P4_2/mnm", "share_of_atoms": 0.156, "formation_energy_eV_per_atom": -0.047, "structure_is_from": "the Materials Project"}, {"formula": "I2", "share_of_atoms": 0.094}], "energy_above_that_mixture_meV_per_atom": 397}, "measured": ["Measured at an unlisted temperature: a = 6.324 Å, b = 7.506 Å, c = 7.132 Å and β = 98.60° (Hartl et al., Zeitschrift für anorganische und allgemeine Chemie 357, 225, 1968; COD 1537389). The relaxed volume is 2.9% smaller. In the measured cell, the relaxed fractional coordinates put every atom but H within 0.10 Å of its measured place, and every H within 0.19 Å. A measured place of H is often rough, above all where it was found with X-rays, which hardly see H and put it too near the atom that it is bonded to.", "Measured on NI3(NH3) (Pnma): density 3.5 g/cm³ (single crystal).", "Measured on NI3(NH3) (Pnma): formation enthalpy 146 kJ/mol, or 0.189 eV/atom (298 K).", "Measured on NI3(NH3) (Pnma): formation enthalpy 146 kJ/mol (298 K)."], "notes_on_the_results": {"notes": ["The strongest bonds, judged by their lengths, form chains, and the shortest contact between those is H–I at 3.00 Å. Between atoms other than H it is I–I at 3.24 Å.", "The formation energy is relative to N₂ molecules, H₂ molecules and solid I₂.", "No moments survive from a start with parallel spins.", "The band gap is indirect, from the zone-boundary point k = (0.5, 0, −0.5) to a point near k = (0.27, 0, 0.2). The least direct gap lies at a point near k = (0.33, 0, 0.33). Here k is in the reciprocal axes of the conventional cell.", "At its size, the gap in r²SCAN+rVV10 is typically 20 to 40% too narrow, by our tests, and can be under half the real one."]}, "run_times": {"relaxation_and_ground_state": ["r²SCAN+rVV10 single point (16 atoms, 36 k-points, spin-polarised): 9 s on 16 vCPUs (AMD EPYC).", "r²SCAN+rVV10 single point (16 atoms, 40 k-points): 9 s on 4 vCPUs (AMD EPYC).", "r²SCAN+rVV10 relaxation, 2 runs (16 atoms): 9 s (120 k-points, 2 steps) and 14 s (60 k-points, 11 steps) on 16 vCPUs (AMD EPYC).", "r²SCAN+rVV10 single point with band energies, 3 runs (16 atoms, 72 k-points): from 8 s (bands at 11 k-points) to 10 s (bands at 38 k-points) on 16 vCPUs (AMD EPYC), summing to 27 s.", "r²SCAN+rVV10+SOC single point with band energies (16 atoms, 40 k-points, bands at 15 k-points): 17 s on 16 vCPUs (AMD EPYC).", "Together these used 21 vCPU-minutes."]}}